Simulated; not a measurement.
{"formula": "Cs3Sn2I4Br3", "space_group": "Imm2", "property": "orbital make-up of the electronic states", "method": {"name": "r²SCAN+rVV10, with Löwdin's projections of the states", "program": "our DFT code", "known_error": "In our tests on 61 crystals, our DFT code and VASP agreed within 0.05 eV on a centre and 1 point on a share nine times in ten, but another choice of orbitals often changes a share by 10 to 60% of itself, and typically moves a centre by 0.1 eV, or by 0.3 for an early metal's d and 0.7 for a metal's p."}, "notes": ["Our DFT code projects the states on free atoms' orbitals, made orthogonal by Löwdin's method, and our own script averages over energy, so counts and shares are approximate.", "A shell's centre is the mean energy of the middle 80% of its filled states, over all its element's atoms, and its marks are the means around their 10% and 90% points. Its count includes its share of the bonds, so a formally empty shell has one too.", "Energies are from the valence-band top, and states are counted down to −17 eV. A shell may have gaps between its marks, so its centre is a mean and needn't be a level. Weight in a distant band can pull a mark far out, and the centre too.", "The shares of the highest filled and the lowest empty state are means over any states that are degenerate with them. Those within 0.3 eV can differ, since a flatter band nearby can outweigh that state.", "The rest of the states lies in shells that aren't named, such as most elements' outer s, or in no orbital, as between the atoms. Most metals' empty p shells aren't projected on, so their neighbours' counts and shares take in part of that weight.", "The empty d shell of Cs isn't projected on, so the other atoms' shares take in part of that weight.", "These states are calculated without spin–orbit coupling, which would split Br 4p, Cs 5p, I 5p and Sn 5p.", "The remaining notes are on the crystal's structure and ground state.", "With spin–orbit coupling a gap in r²SCAN+rVV10 is usually too narrow, so it needn't be nearer the real one than the gap without."], "caution": "The crystal's structure or ground state is in some doubt; see the notes after the results.", "structure": {"cell": {"a": 5.788, "b": 30.488, "c": 6.13}, "sites": [["Cs", "2a", 0, 0, 0], ["Cs", "4d", 0, 0.1771, 0.0622], ["Sn", "4d", 0, 0.4034, 0.061], ["I", "4d", 0, 0.3013, 0.0611], ["I", "4d", 0, 0.4098, 0.5621], ["Br", "2b", 0, 0.5, 0.0664], ["Br", "4d", 0, 0.0952, 0.564]], "relaxed_in": "r²SCAN+rVV10", "starting_structure": "a calculated one from the Alexandria database"}, "values": {"filled_shells": {"Cs 5p": {"electrons_per_atom": 6.0, "centre_eV": -9.08, "lower_mark_eV": -9.1, "upper_mark_eV": -9.0}, "Sn 5s": {"electrons_per_atom": 1.9, "centre_eV": -6.22, "lower_mark_eV": -9.3, "upper_mark_eV": -1.2}, "Sn 5p": {"electrons_per_atom": 1.7, "centre_eV": null, "lower_mark_eV": null, "upper_mark_eV": -2.3}, "I 5p": {"electrons_per_atom": 5.5, "centre_eV": -2.77, "lower_mark_eV": -4.4, "upper_mark_eV": -2.0}, "Br 4p": {"electrons_per_atom": 5.5, "centre_eV": -3.38, "lower_mark_eV": -5.2, "upper_mark_eV": -2.4}}, "shares_within_0.3_eV_of_the_valence_band_top_percent": {"I 5p": 35, "Sn 5s": 34, "Br 4p": 20, "Sn 5p": 8, "the rest": 4}, "shares_within_0.3_eV_of_the_conduction_band_bottom_percent": {"Sn 5p": 81, "I 5p": 3, "Br 4p": 1, "the rest": 15}, "shares_of_the_highest_filled_state_percent": {"Sn 5s": 37, "I 5p": 37, "Br 4p": 22, "Sn 5p": 2, "the rest": 2}, "shares_of_the_lowest_empty_state_percent": {"Sn 5p": 82, "I 5p": 2, "the rest": 15}}, "ground_state": {"method": "r²SCAN+rVV10", "program": "our DFT code", "energy_above_hull_meV_per_atom": 20, "magnetic_order": "none"}, "notes_on_the_results": {"notes": ["Part of Sn 5p lies far down, among the s bands, which pull its lower mark down to −14.2 eV, and can pull its centre too, which comes out at −5.31 eV, so neither is given as a value.", "The highest energy at which Cs 5p holds most of the states is −9.00 eV, and the next band begins 0.35 eV above that.", "The remaining notes are on the crystal's structure and ground state.", "At its size, the gap in r²SCAN+rVV10 is typically 20 to 40% too narrow, by our tests, and can be under half the real one."]}, "run_times": {"this_property": ["Our DFT code, r²SCAN+rVV10 single point with density of states (12 atoms, 5×5×5 k-mesh, 10×10×10 k-mesh for the density of states): 82 s on 16 vCPUs (AMD EPYC)."]}}